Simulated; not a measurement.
{"formula": "ZnFe2O4", "space_group": "Fd-3m", "property": "the elastic constants, and the bulk, shear and Young's moduli", "method": {"name": "small strains, starting from the crystal as relaxed in PBE", "program": "our DFT code", "run_in": "PBE", "as_run": ["Our DFT code strained the relaxed crystal, in PBE."], "in_general": "The cell is strained slightly along each independent direction, its atoms are relaxed, and the elastic constants are read from the stresses, in the ground state's own method and magnetic order. The moduli are Hill's means for a dense polycrystal at 0 K. They say how a perfect crystal gives at first, and nothing of when it yields or breaks. Our DFT code, VASP or ABINIT gives the forces and stresses, and our own scripts fit the constants to them. Outside our DFT code they also relax the atoms, and they correct VASP's stress for its cutoff."}, "notes": ["Our DFT code strained the relaxed crystal, in PBE."], "values": {"bulk_modulus_in_GPa": 155, "shear_modulus_in_GPa": 58, "Young's_modulus_in_GPa": 153}, "structure": {"origin_choice": 2, "cell": {"a": 8.493}, "sites": [["Zn", "8a", 0.125, 0.125, 0.125], ["Fe", "16d", 0.5, 0.5, 0.5], ["O", "32e", 0.2608, 0.2608, 0.2608]], "relaxed_in": "PBE", "starting_structure": "a measured one from the Crystallography Open Database"}, "notes_on_the_results": {"notes": ["Elastic constants in GPa (atoms relaxed under strains of about 1%, averaged over magnetic domains): C₁₁ = 206, C₁₂ = 129, C₄₄ = 75.6.", "A polycrystal, by Hill's mean: bulk modulus 155 GPa, shear modulus 57.5 GPa, Young's modulus 153 GPa, Poisson's ratio 0.33."]}, "run_times": {"this_calculation": ["Our DFT code, PBE relaxation in a fixed cell for the elastic constants, 5 runs (28 atoms, 968 k-points, spin-polarised): from 2.5 min (2 steps) to 25 min (6 steps) on 16 vCPUs (AMD EPYC), summing to 76 min."]}}